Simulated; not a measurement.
{"formula": "Ce7Ni3", "space_group": "P6_3mc", "property": "the elastic constants, and the bulk, shear and Young's moduli", "method": {"name": "small strains, starting from the crystal as relaxed in RPBE", "program": "our DFT code", "run_in": "RPBE", "as_run": ["Our DFT code strained the relaxed crystal, in RPBE."], "in_general": "The cell is strained slightly along each independent direction, its atoms are relaxed, and the elastic constants are read from the stresses, in the ground state's own method and magnetic order. The moduli are Hill's means for a dense polycrystal at 0 K. They say how a perfect crystal gives at first, and nothing of when it yields or breaks. Our DFT code, VASP or ABINIT gives the forces and stresses, and our own scripts fit the constants to them. Outside our DFT code they also relax the atoms, and they correct VASP's stress for its cutoff."}, "notes": ["Our DFT code strained the relaxed crystal, in RPBE."], "structure": {"cell": {"a": 9.731, "c": 6.092}, "sites": [["Ce", "2b", "1/3", "2/3", 0], ["Ce", "6c", 0.1288, 0.8712, 0.1844], ["Ce", "6c", 0.4593, 0.5407, 0.4761], ["Ni", "6c", 0.1867, 0.8133, 0.7381]], "relaxed_in": "RPBE", "starting_structure": "a measured one from the Crystallography Open Database"}, "values": {"bulk_modulus_in_GPa": 30, "shear_modulus_in_GPa": 17, "Young's_modulus_in_GPa": 43}, "notes_on_the_results": {"notes": ["Elastic constants in GPa (atoms relaxed under strains of about 2%, x along a and y in the plane of a and b): C₁₁ = 51.9, C₁₂ = 19.3, C₁₃ = 17.0, C₃₃ = 61.3, C₄₄ = 16.5.", "A polycrystal, by Hill's mean: bulk modulus 30.1 GPa, shear modulus 17.2 GPa, Young's modulus 43.4 GPa, Poisson's ratio 0.26."]}, "run_times": {"this_calculation": ["Our DFT code, RPBE relaxation in a fixed cell for the elastic constants, 4 runs (20 atoms, 539 k-points, spin-polarised): from 26 min (5 steps) to 37 min (6 steps) on 16 vCPUs (Intel Xeon), summing to 2.0 h.", "Our DFT code, RPBE relaxation in a fixed cell for the elastic constants, 2 runs (20 atoms, 539 k-points, spin-polarised): 55 min (7 steps) and 3.1 h (6 steps) on 32 vCPUs.", "Our DFT code, RPBE relaxation in a fixed cell for the elastic constants, with its SCF unconverged (20 atoms, 539 k-points, spin-polarised): 15 min on 32 vCPUs (AMD EPYC).", "Together these used 170 vCPU-hours."]}}